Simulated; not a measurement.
{"formula": "ScCoRuP2", "space_group": "I-4m2", "property": "plasma frequency and Fermi velocity", "method": {"name": "r²SCAN", "program": "The DFT code and BoltzTraP2 26.3.1", "known_error": "In our tests on 28 metals, its plasma frequencies missed the measured ones by 13% in the median and were mostly too high, most of all in the magnets Fe and FeSn, at 1.7 and 2.6 times the measured."}, "notes": ["BoltzTraP2 interpolated the bands from 264 irreducible k-points. The sums over the Fermi surface are at 300 K, without spin–orbit coupling. The plasma frequency is Drude's, unscreened. All electrons are taken to have one mean free path λ, which isn't calculated. Correlations that make electrons heavier are left out.", "The remaining notes are on the crystal's structure and ground state.", "r²SCAN puts the magnetic metals Cr, Fe and Co too low in energy beside many of their compounds, so one that has been made can seem unstable, most of all where that element is among its competing phases."], "structure": {"cell": {"a": 3.801, "c": 9.412}, "sites": [["Sc", "2a", 0, 0, 0], ["Co", "2c", 0, 0.5, 0.25], ["Ru", "2d", 0, 0.5, 0.75], ["P", "4e", 0, 0, 0.3818]], "relaxed_in": "r²SCAN", "starting_structure": "a calculated one from the Alexandria database"}, "values": {"plasma_frequency_eV": 4.2, "rms_fermi_velocity_1e5_m_per_s": 4.75, "resistivity_times_mean_free_path_1e-16_ohm_m2": 13.9, "lowest_plasma_frequency_eV": 3.63, "highest_plasma_frequency_eV": 5.14, "resistivity_times_mean_free_path_along_best_axis_1e-16_ohm_m2": 10.1, "resistivity_times_mean_free_path_along_worst_axis_1e-16_ohm_m2": 17.1}, "ground_state": {"method": "r²SCAN", "program": "dft", "energy_above_hull_meV_per_atom": 62, "magnetic_order": "none"}, "notes_on_the_results": {"notes": ["The plasma frequency is 3.63 eV in the ab plane and 5.14 along c, with a root mean square of 4.20. On their own k-mesh, these sums have 0.41 states per eV and atom at the Fermi level.", "The resistivity times λ is 17.1 × 10⁻¹⁶ Ω m² in the ab plane and 10.1 along c, with a harmonic mean of 13.9."]}, "run_times": {"this_property": ["r²SCAN single point with band energies, 3 runs (5 atoms, 600 k-points): from 12 s (bands at 108 k-points) to 21 s (bands at 320 k-points) on 4 vCPUs (AMD EPYC), summing to 45 s.", "BoltzTraP2, band interpolation and Boltzmann transport, 2 runs (5 atoms, 3 bands): 4 s (108 irreducible k-points) and 5 s (264 irreducible k-points) on 4 vCPUs (Intel Xeon).", "Together these used 3.6 vCPU-minutes."]}}